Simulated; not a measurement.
{"formula": "ZrTi3Sb4", "space_group": "R3", "property": "electric field gradients and quadrupole couplings", "method": {"name": "r²SCAN", "program": "dft", "known_error": "In our tests on 74 crystals, 83 quadrupole couplings of various elements lay typically 10% from the measured ones, and within 25% four times in five, though small ones can be far off."}, "notes": ["The gradients are for atoms at rest. Vzz is the tensor's principal value of largest size. A coupling is the size of eQVzz/h, for the isotope's tabulated quadrupole moment Q (Stone, IAEA, INDC(NDS)-0833, 2021). A site's number counts its element's sites in the structure's order.", "Spin–orbit coupling is left out, which can move the gradients at and beside Sb. In our tests it moved some heavy elements' by next to nothing, and Bi's in Bi₂Se₃ by over half."], "caution": "Some of these results are doubtful; see the notes after them.", "values": {"sites": {"Zr": {"Vzz_1e21_V_per_m2": 2.39, "asymmetry": 0.0, "isotope": "91Zr", "quadrupole_coupling_size_MHz": 10.2, "highest_NQR_line_MHz": 3.05}, "Ti": {"Vzz_1e21_V_per_m2": 1.5, "asymmetry": 0.38, "isotope": "49Ti", "quadrupole_coupling_size_MHz": 8.94, "highest_NQR_line_MHz": 1.89}, "Sb1": {"Vzz_1e21_V_per_m2": -11.0, "asymmetry": 0.0, "Vzz_axis": "along c (towards a neighbouring Zr)", "isotope": "121Sb", "quadrupole_coupling_size_MHz": 145, "highest_NQR_line_MHz": 43.5}, "Sb2": {"Vzz_1e21_V_per_m2": -8.27, "asymmetry": 0.27, "Vzz_axis": "at 23° to its shortest bond (to Ti)", "isotope": "121Sb", "quadrupole_coupling_size_MHz": 109, "highest_NQR_line_MHz": 32.1}}}, "structure": {"cell": {"a": 7.731, "c": 9.506}, "sites": [["Zr", "3a", 0, 0, 0], ["Ti", "9b", 0.0214, 0.7604, 0.4774], ["Sb", "3a", 0, 0, 0.6955], ["Sb", "9b", 0.1041, 0.3978, 0.9127]], "relaxed_in": "r²SCAN", "starting_structure": "a calculated one from the Open Quantum Materials Database"}, "ground_state": {"method": "r²SCAN", "program": "dft", "energy_above_hull_meV_per_atom": 50, "magnetic_order": "none"}, "notes_on_the_results": {"notes": ["By Löwdin's projections, Sb1's p orbital along the axis of Vzz holds 1.25 electrons, and the two across it 1.19 each on average; Sb2's p orbital along the axis of Vzz holds 1.23 electrons, and the two across it 1.20 each on average. These counts move charge from anions to cations, so they compare only between sites with like neighbours, and to about 0.03 electron. In our tests an imbalance of under 0.2 electron followed the gradient poorly.", "At Zr and Ti, a coarser mesh of k-points may change the gradient by up to a quarter, or by 0.04 × 10²¹ V/m² where it is small."]}, "run_times": {"this_property": ["r²SCAN single point with electric field gradients, 2 runs (8 atoms): 23 s (1,372 k-points) and 43 s (2,662 k-points) on 16 vCPUs (AMD EPYC).", "r²SCAN single point (8 atoms, 648 k-points): 52 s on 4 vCPUs (AMD EPYC).", "Together these used 21 vCPU-minutes."]}}